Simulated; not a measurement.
{"formula": "ScW2Tc3", "space_group": "P4/mmm", "property": "optical response and colour of a metal", "method": {"name": "r²SCAN", "program": "dft", "known_error": "In our tests on 21 metals, its reflectance near 633 nm missed the measured one by 4 percentage points in the median, but by 19 to 28 in copper, TiN and AuAl₂, and in an earlier test by 38 in VN."}, "notes": ["The spectrum is that of independent particles, without local fields or spin–orbit coupling. The free electrons' damping isn't calculated, but taken as 0.1 eV. The transitions between bands are smeared by 0.1 eV, and their lifetimes, which would smooth peaks and dips, are left out.", "A reflectance is a flat surface's at normal incidence, and the colour is that of its mirror reflection in daylight. They and ε are means over polarisations. The film is free-standing and has that mean ε, and the sunlight is AM1.5G. The sphere is far smaller than the wavelength, and a value for a range is a mean over photon energy.", "The lowest plasmon is taken as the first energy at which ε₁ rises through zero with an ε₂ under 2, or under 5 if that zero is sharp. The strongest peak of energy loss can lie far higher. Over 8 eV ε₁ often grazes zero, so the plasmon can be many eV wide, and another zero could have counted. Its energy hasn't been tested against measurement."], "values": {"unscreened_plasma_energy_of_free_electrons_eV": 3.87, "least_unscreened_plasma_energy_over_polarisations_eV": 3.21, "polarisation_of_plasmon_and_onset": "across c", "lowest_plasmon_eV": 11.37, "interband_onset_eV": null, "reflectance_percent": {"450 nm": 63, "550 nm": 62, "633 nm": 65, "650 nm": 64}, "permittivity_at_633_nm": {"ε1": 18, "ε2": 52}, "interband_ε2": {"0.5 eV": 67, "0.75 eV": 50, "1 eV": 31, "1.25 eV": 20, "1.5 eV": 23, "2 eV": 50, "3 eV": 29, "5 eV": 18}, "colour_CIELAB": {"L*": 83, "a*": 2, "b*": 0, "C*": 2}, "sunlight_absorbed_by_an_opaque_piece_percent": 40, "daylight_through_a_10_nm_film_percent": 9, "width_of_hyperbolic_range_eV": 0.0, "absorption_of_a_small_sphere_in_water_um2_per_um3": {"400 to 700 nm": 6.7, "700 to 1350 nm": 2.8}, "mean_interband_ε2_from_800_to_2500_nm": 36}, "structure": {"cell": {"a": 3.13, "c": 9.623}, "sites": [["Sc", "1a", 0, 0, 0], ["W", "2g", 0, 0, 0.3329], ["Tc", "1d", 0.5, 0.5, 0.5], ["Tc", "2h", 0.5, 0.5, 0.1842]], "relaxed_in": "r²SCAN", "starting_structure": "a calculated one from the Open Quantum Materials Database"}, "ground_state": {"method": "r²SCAN", "program": "dft", "energy_above_hull_meV_per_atom": 0, "magnetic_order": "none"}, "notes_on_the_results": {"notes": ["The free electrons' plasma energy is 3.87 eV (4.2 across c and 3.2 along c). The plasmon is given for light polarised across c, where the crystal conducts best. That polarisation's ε₁ first rises through zero at 0.43 eV, but with an ε₂ of 89 that is too damped to count as a plasmon. The lowest zero that is sharp, or has little loss, is the plasmon at 11.37 eV.", "Up to 8 eV, the mean ε₂ of the transitions between bands has local peaks of 69 at 0.6 eV and 52 at 2.0 eV. For light polarised across c, the ε₂ of the transitions between bands is already over 1 at 0.3 eV, the lowest energy that is looked at, so no onset is given. A clear window, in which it stays under 1 just above the plasmon, is looked for only where the plasmon lies under 5 eV.", "At 633 nm, depending on the polarisation, it reflects 66% across c and 63% along c, a contrast of 3 points.", "Between 0.5 and 5 eV, a small sphere of it in water absorbs with its most prominent peak at 1.12 eV, where its cross-section for each volume is 3.9 μm² per μm³ and ε is 3.6 + 24i for the polarisation that absorbs most. By 5 eV that cross-section has risen further, to 31. The sphere's plasmon needs ε₁ near −3.5 and a small ε₂.", "From 0.57 eV to 1.07 eV, ε₁ is negative for one polarisation and positive for another, and that is the widest of several such stretches. But to count as hyperbolic it has to be larger in size than ε₂ in both, and no such range is 0.05 eV wide. Within that stretch it comes nearest at 0.84 eV, where ε is −12 + 51i across c and 20 + 26i along c."]}, "run_times": {"this_property": ["r²SCAN single point with independent-particle optics (6 atoms, 588 k-points, 147-point k-mesh for the optics, 102 bands, k·p interpolation between the k-points): 45 s on 4 vCPUs (Intel Xeon)."]}}